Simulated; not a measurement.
{"formula": "CoAsP", "space_group": "P2_1", "property": "spontaneous polarisation and its reversal", "method": {"name": "r²SCAN, with a search for a non-polar structure from which the Berry phase could be followed, at 0 K", "program": "The DFT code, with our own scripts for that search", "known_error": "In our tests on eight crystals a second program repeated the reference's energy within about 4 meV per atom, but those references all had sound paths to their crystals, and lay less than 200 meV per atom above them."}, "notes": ["The reference was relaxed with its symmetry held, and is given with its own axes, origin and order of sites.", "The search went on to far references, which take a large shear, or a shift of over 1.2 Å for some atom or 0.56 Å as a root mean square.", "Of six far references that were found, DFT was given only the two that a learned potential, PET-OMat, chose after relaxing each itself. No value here is the potential's.", "References were sought only in the crystal's primitive cell. An antipolar order that needs a larger cell wasn't tried, and could lie far lower, even below the crystal.", "The remaining notes are on the crystal's structure and ground state.", "r²SCAN puts the magnetic metals Cr, Fe and Co too low in energy beside many of their compounds, so one that has been made can seem unstable, most of all where that element is among its competing phases."], "caution": "Some of these results are doubtful; see the notes after them.", "structure": {"cell": {"a": 5.711, "b": 5.685, "c": 5.768, "beta": 115.26}, "sites": [["Co", "2a", 0.2199, 0, 0.4739], ["Co", "2a", 0.2375, 0.5028, 0.9556], ["As", "2a", 0.1601, 0.8756, 0.0712], ["As", "2a", 0.342, 0.3761, 0.3869], ["P", "2a", 0.1568, 0.6385, 0.5752], ["P", "2a", 0.3467, 0.1347, 0.8811]], "relaxed_in": "r²SCAN", "starting_structure": "a calculated one from the Alexandria database"}, "values": {"spontaneous_polarisation_μC_per_cm2": null, "switching_barrier_upper_bound_meV_per_atom": null, "polar_well_depth_upper_bound_meV_per_atom": null, "ideal_switching_field_upper_bound_MV_per_cm": null, "reference_energy_above_the_crystal_meV_per_atom": 390, "reference_structure": {"space_group": "P-1", "cell": {"a": 5.771, "b": 5.833, "c": 6.065, "alpha": 66.39, "beta": 87.29, "gamma": 87.62}, "sites": [["Co", "2i", 0.1685, 0.1061, 0.6779], ["Co", "2i", 0.3426, 0.4326, 0.2914], ["As", "2i", 0.2217, 0.0497, 0.3187], ["As", "2i", 0.2884, 0.6462, 0.8617], ["P", "1a", 0, 0, 0], ["P", "1g", 0, 0.5, 0.5], ["P", "2i", 0.4939, 0.7367, 0.3492]]}}, "ground_state": {"method": "r²SCAN", "program": "dft", "energy_above_hull_meV_per_atom": 30, "magnetic_order": "none"}, "notes_on_the_results": {"notes": ["No polarisation or barrier is given. The reference is a non-polar structure halfway to the reversed crystal, but it has no gap, or one under 0.15 eV, in r²SCAN (whose gaps are usually too narrow). Each atom is taken straight to a nearby place of its kind in the reversed copy, so routes on which a group turns far, and most on which layers slide, aren't tried.", "Another reference, in space group P-1, lies 390 meV per atom above the crystal. It gives no polarisation, since it has no gap, or one under 0.15 eV, in r²SCAN (whose gaps are usually too narrow).", "Another reference, in space group P-1, lies 394 meV per atom above the crystal. It gives no polarisation, since it has no gap, or one under 0.15 eV, in r²SCAN (whose gaps are usually too narrow).", "Another reference, in space group P-1, lies 408 meV per atom above the crystal. It gives no polarisation, since it has no gap, or one under 0.15 eV, in r²SCAN (whose gaps are usually too narrow).", "The reference lies so high that it says little of how firmly the crystal is polar, and no depth is given for the polar well.", "A far one, in space group P2_12_12_1, lies 331 meV per atom above the crystal. It gives no polarisation, since it has no gap, or one under 0.15 eV, in r²SCAN (whose gaps are usually too narrow).", "A far one, in space group P2_1/m, lies 459 meV per atom above the crystal. It gives no polarisation, since it has no gap, or one under 0.15 eV, in r²SCAN (whose gaps are usually too narrow).", "The remaining notes are on the crystal's structure and ground state.", "The crystal lies 30 meV per atom above another structure of this formula, one from Alexandria in space group P2_1/c.", "In r²SCAN, a gap as narrow as this crystal's is often half the real one, or less."]}, "run_times": {"this_property": ["r²SCAN relaxation, 11 runs (12 atoms): from 26 s (210 k-points, 7 steps) to 84 s (120 k-points, 17 steps) on 16 vCPUs (Intel Xeon), summing to 7.3 min.", "r²SCAN relaxation (12 atoms, 108 k-points, 20 steps): 2.6 min on 4 vCPUs (Intel Xeon).", "r²SCAN single point, 5 runs (12 atoms): from 21 s (480 k-points) to 43 s (560 k-points) on 16 vCPUs (Intel Xeon), summing to 2.6 min.", "r²SCAN single point (12 atoms, 490 k-points): 94 s on 4 vCPUs (Intel Xeon).", "The learned potential PET-OMat, screening of polarisation-switching paths (12 atoms, 6 paths): 24 s on 4 vCPUs (AMD EPYC).", "Together these used 2.9 vCPU-hours."]}}